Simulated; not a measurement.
{"formula": "TiFe2Co5", "space_group": "I4/mmm", "property": "Bader charges", "method": {"name": "r²SCAN, with Bader's analysis of the density", "program": "our DFT code", "known_error": "In our tests on over 100 crystals, our DFT code's and VASP's mean charges of an element differed by 0.01 e in the median, and by about 0.3 e at most, in perchlorates, where our DFT code's match a calculation with all the electrons."}, "notes": ["Sites are numbered by element in the order of the structure's list, and are given only where an element's atoms differ by 0.05 e or more.", "A Bader charge is not an oxidation state: in a salt it's usually smaller, and in an alloy it also counts how the atoms share the space.", "Our own script averages the atoms' charges, and gives any maximum of the density on a bond between two like atoms of a non-metal or metalloid to those atoms.", "Electrons between the atoms, as in an electride, count as an atom's unless the density has a maximum there.", "The remaining notes are on the crystal's structure and ground state.", "r²SCAN puts the magnetic metals Cr, Fe and Co too low in energy beside many of their compounds, so one that has been made can seem unstable, most of all where that element is among its competing phases.", "r²SCAN can give a metal moments that are too large, or that the real one lacks, and can choose the wrong order."], "structure": {"cell": {"a": 3.993, "c": 11.776}, "sites": [["Ti", "2a", 0, 0, 0], ["Fe", "4e", 0, 0, 0.2525], ["Co", "2b", 0, 0, 0.5], ["Co", "8g", 0, 0.5, 0.1304]], "relaxed_in": "r²SCAN", "starting_structure": "a calculated one from the Alexandria database"}, "values": {"mean_charges_e": {"Ti": 1.4, "Fe": 0.25, "Co": -0.38}, "charges_of_unlike_sites_e": {"Co1": -0.21, "Co2": -0.42}, "mean_basin_volumes_Å3": {"Ti": 9.2, "Fe": 10.9, "Co": 12.6}}, "ground_state": {"method": "r²SCAN", "program": "our DFT code", "energy_above_hull_meV_per_atom": 46, "magnetic_order": "ferrimagnetic"}, "run_times": {"this_property": ["Our DFT code, r²SCAN single point with Bader charges (8 atoms, 972 k-points, spin-polarised): 2.1 min on 4 vCPUs (Intel Xeon)."]}}